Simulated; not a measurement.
{"formula": "Sc3Nb", "space_group": "I4/mmm", "property": "Bader charges", "method": {"name": "r²SCAN, with Bader's analysis of the density", "program": "our DFT code", "known_error": "In our tests on over 100 crystals, our DFT code's and VASP's mean charges of an element differed by 0.01 e in the median, and by about 0.3 e at most, in perchlorates, where our DFT code's match a calculation with all the electrons."}, "notes": ["A Bader charge is not an oxidation state: in a salt it's usually smaller, and in an alloy it also counts how the atoms share the space.", "Our own script averages the atoms' charges, and gives any maximum of the density on a bond between two like atoms of a non-metal or metalloid to those atoms.", "Electrons between the atoms, as in an electride, count as an atom's unless the density has a maximum there."], "values": {"mean_charges_e": {"Sc": 1.05, "Nb": -3.14}, "mean_basin_volumes_Å3": {"Sc": 14.7, "Nb": 44.5}}, "structure": {"cell": {"a": 4.46, "c": 8.924}, "sites": [["Sc", "2a", 0, 0, 0], ["Sc", "4d", 0, 0.5, 0.25], ["Nb", "2b", 0, 0, 0.5]], "relaxed_in": "r²SCAN", "starting_structure": "a calculated one from the Alexandria database"}, "ground_state": {"method": "r²SCAN", "program": "our DFT code", "energy_above_hull_meV_per_atom": 143, "magnetic_order": "none"}, "run_times": {"this_property": ["Our DFT code, r²SCAN single point with Bader charges (4 atoms, 15×15×15 k-mesh): 35 s on 4 vCPUs (Intel Xeon)."]}}